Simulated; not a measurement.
{"material": "amorphous Zr₀.₇Si₀.₃O₂ on monolayer WSe₂", "family": "amorphous insulators on monolayer channels", "design": {"channel": "WSe2", "host": "Zr", "guest": "Si", "share": 0.3, "nitrogen": 0}, "what": "one periodic stack of amorphous Zr₀.₇Si₀.₃O₂ and monolayer WSe₂, with two interfaces", "formula": "W12Zr28H8O84Se24Si12", "method": "A stack is periodic, with one perfect trigonal prismatic sheet of 12 formula units between the two faces of a film of the insulator. The film was melted and quenched alone by the learned potential PET-MAD, with every mass set to 25 u, and four hydrogens on each face, which extra anions balance (two H₂O in an oxide). Restraints kept it within 21 Å, the anions apart, and each hydrogen on an anion near its face. That potential, with D3's dispersion, laid the sheet on the film and set the stack's height. Then r²SCAN+rVV10 relaxed its atoms for up to about eight steps at Γ, and r²SCAN at one other k-point lined up the sheet and the film's middle by the potentials at their atoms. The insulator's edges are medians over 6 cells of the glass alone, which PET-MAD quenched and r²SCAN relaxed. They are from PBE0 with 1/ε∞ of exact exchange, in one snapshot of PET-MAD's zero-point and 300 K vibrations. The sheet is cut from the 2H crystal, as r²SCAN+rVV10 relaxes that. Its edges are the free sheet's in HSE06, each moved as spin–orbit coupling moves r²SCAN's. The code is our DFT code, but for the crystal, the spin–orbit shifts and the glass's ε∞, which are VASP's.", "check_against_measurements": {"summary": "This method failed its check, against 20 barriers for holes by photoemission on MoS₂ and WS₂ of one or more layers. A change of insulator was 1.31 eV off (root mean square), where 0.5 was allowed and predicting no change gives 1.28. The values were 1.0 eV off, and the worst, one each of TiO₂ and ZnO, 2.5 eV. Three changes of channel on silica were 0.95 eV off, against 0.57. Six conduction edges by internal photoemission were from 0.4 eV too low to 1.4 eV too high. These figures are from before hydrogen was tethered to the anions in the melt. The channel's gap, which the barrier for electrons subtracts, is unchecked, as are the density, the permittivity and the bonds.", "properties": {}}, "caveats": ["The barriers rest on the dipoles of the film's faces, which the potential and the assumed amount of hydrogen set, and the standard errors leave that out. The potential feels no long-range field, and nothing keeps a film unpolarised. So a stack's barriers are for the film's middle, between faces whose own can differ by 2 eV. An insulator that is grown on a sheet may meet it quite differently, and its screening of the sheet's gap isn't included.", "A stack has a gap if r²SCAN gives it over 0.3 eV at its one k-point. The others are averaged in, and the mean is unsound if they are the majority.", "By our own rule, a cell is partly crystallised if its cations' strongest Bragg peak is over half a perfect crystal's. Glassy ones have 0.15 to 0.4 of it, and some lie between.", "The hybrid's gaps of these glasses can miss those of real films by about 2 eV either way. Silica's is 9.9 eV against a measured 8.9 (Afanas'ev and Stesmans, 2000).", "The quick quench leaves defects in some films, such as molecules of water, or silicon with under four anions."], "this_stack": {"electron_barrier_ev": 1.25, "hole_barrier_ev": 3.212, "r2scan_gap_at_one_k_point_ev": 2.313}, "mean_of_all_stacks": {"electron_barrier_ev": 1.121, "hole_barrier_ev": 3.341, "percent_with_a_gap": 100.0}, "partly_crystallised": false, "strongest_bragg_peak_of_the_cations": 0.247, "closest_pair_across_without_hydrogen": {"atoms": "Se–O", "angstrom": 3.18}, "hydrogens_on_no_anion": 0, "oxygens_with_two_or_more_hydrogens": 1, "silicons_with_under_four_anions": 0, "quench_ps": 14.4, "structure_from_learned_potential": {"lattice_angstrom": [[11.424, 0.0, 0.0], [-5.712, 9.894, 0.0], [0.0, 0.0, 28.601]], "sites_fractional": [["W", 0.1693, 0.6673, 0.0533], ["Se", 0.8368, 0.3346, 0.995], ["Se", 0.8353, 0.3338, 0.1113], ["W", 0.3354, 0.9999, 0.0525], ["Se", 0.003, 0.6675, 0.9951], ["Se", 0.0026, 0.6673, 0.1115], ["W", 0.1692, 0.1673, 0.0535], ["Se", 0.836, 0.8342, 0.9952], ["Se", 0.8363, 0.8341, 0.1118], ["W", 0.3368, 0.5016, 0.0536], ["Se", 0.0024, 0.1672, 0.9957], ["Se", 0.0025, 0.1676, 0.1115], ["W", 0.5031, 0.834, 0.0533], ["Se", 0.17, 0.5005, 0.9953], ["Se", 0.1692, 0.5009, 0.1115], ["W", 0.5042, 0.3353, 0.0532], ["Se", 0.1686, 0.0009, 0.995], ["Se", 0.1698, 0.0007, 0.1112], ["W", 0.67, 0.6678, 0.0536], ["Se", 0.3371, 0.3348, 0.9961], ["Se", 0.3366, 0.3341, 0.1114], ["W", 0.8354, 0.0001, 0.0536], ["Se", 0.5032, 0.6673, 0.9953], ["Se", 0.5033, 0.668, 0.1118], ["W", 0.67, 0.1675, 0.0528], ["Se", 0.3362, 0.833, 0.9949], ["Se", 0.3362, 0.8347, 0.1112], ["W", 0.8363, 0.5011, 0.0533], ["Se", 0.503, 0.1679, 0.9948], ["Se", 0.5025, 0.1669, 0.1098], ["W", 0.0022, 0.8336, 0.0533], ["Se", 0.6702, 0.5016, 0.9951], ["Se", 0.6699, 0.5008, 0.1117], ["W", 0.0025, 0.3344, 0.0534], ["Se", 0.6697, 0.0002, 0.995], ["Se", 0.669, 0.0014, 0.1115], ["Zr", 0.9121, 0.1453, 0.6737], ["Zr", 0.2592, 0.5474, 0.502], ["Zr", 0.3523, 0.5675, 0.7599], ["Zr", 0.4084, 0.0776, 0.6656], ["O", 0.892, 0.4018, 0.3694], ["O", 0.9398, 0.3291, 0.4586], ["O", 0.1248, 0.99, 0.773], ["O", 0.5265, 0.1638, 0.2117], ["Zr", 0.7902, 0.9003, 0.4379], ["Si", 0.0678, 0.4619, 0.6877], ["Si", 0.6917, 0.7075, 0.7469], ["O", 0.9414, 0.1051, 0.4561], ["O", 0.4113, 0.2218, 0.7112], ["Zr", 0.1155, 0.8734, 0.7234], ["O", 0.0551, 0.0785, 0.3084], ["O", 0.4195, 0.689, 0.3484], ["O", 0.5435, 0.3908, 0.2489], ["Zr", 0.5579, 0.6288, 0.5492], ["Zr", 0.7333, 0.2034, 0.7431], ["O", 0.7596, 0.6378, 0.5721], ["O", 0.6481, 0.8383, 0.2848], ["O", 0.7941, 0.4796, 0.633], ["O", 0.5289, 0.8733, 0.6668], ["Zr", 0.8118, 0.1771, 0.5042], ["O", 0.3322, 0.12, 0.3814], ["O", 0.3007, 0.3614, 0.6381], ["O", 0.9512, 0.2016, 0.3602], ["O", 0.3513, 0.4598, 0.5514], ["O", 0.5889, 0.7287, 0.609], ["O", 0.2117, 0.1188, 0.4713], ["Zr", 0.8719, 0.5349, 0.7072], ["O", 0.7998, 0.8282, 0.7787], ["O", 0.0695, 0.1883, 0.7227], ["O", 0.5291, 0.3543, 0.8131], ["O", 0.9762, 0.9078, 0.5594], ["Zr", 0.6134, 0.5252, 0.4365], ["O", 0.6034, 0.8423, 0.4127], ["Zr", 0.5357, 0.1689, 0.4119], ["O", 0.3413, 0.3661, 0.2999], ["O", 0.4427, 0.9852, 0.4317], ["O", 0.6776, 0.2771, 0.283], ["O", 0.799, 0.9517, 0.6405], ["O", 0.6582, 0.3963, 0.4029], ["O", 0.6438, 0.1336, 0.558], ["Si", 0.348, 0.5943, 0.3929], ["O", 0.552, 0.4743, 0.5065], ["O", 0.21, 0.3711, 0.4735], ["O", 0.0383, 0.5738, 0.6666], ["O", 0.1358, 0.4917, 0.566], ["Zr", 0.8347, 0.4203, 0.4326], ["O", 0.4535, 0.7007, 0.516], ["O", 0.9424, 0.7374, 0.6426], ["Zr", 0.0392, 0.0691, 0.5123], ["O", 0.4287, 0.7726, 0.7523], ["O", 0.7299, 0.705, 0.4039], ["O", 0.0615, 0.1394, 0.6327], ["O", 0.7675, 0.1969, 0.6615], ["O", 0.8694, 0.3706, 0.5496], ["Si", 0.451, 0.8833, 0.7143], ["O", 0.8167, 0.076, 0.7353], ["O", 0.393, 0.1547, 0.2876], ["O", 0.6893, 0.2377, 0.4616], ["O", 0.9588, 0.3603, 0.8759], ["O", 0.5509, 0.6029, 0.7742], ["O", 0.5527, 0.2427, 0.6318], ["O", 0.7063, 0.736, 0.4956], ["Zr", 0.0695, 0.3053, 0.4159], ["Zr", 0.2451, 0.2375, 0.6906], ["Zr", 0.7243, 0.2809, 0.6096], ["O", 0.964, 0.9176, 0.7019], ["O", 0.2363, 0.481, 0.8137], ["O", 0.7238, 0.5897, 0.7276], ["O", 0.4447, 0.1753, 0.5334], ["Si", 0.4871, 0.4773, 0.2768], ["Zr", 0.792, 0.2409, 0.3262], ["O", 0.9364, 0.3847, 0.7249], ["Si", 0.6406, 0.8287, 0.6532], ["O", 0.6418, 0.1354, 0.3658], ["O", 0.539, 0.05, 0.7231], ["O", 0.2025, 0.0284, 0.664], ["Zr", 0.6156, 0.737, 0.3529], ["O", 0.8188, 0.0887, 0.2914], ["O", 0.1922, 0.225, 0.3896], ["Zr", 0.9923, 0.9385, 0.6321], ["O", 0.3954, 0.9999, 0.6027], ["Si", 0.5362, 0.2466, 0.2598], ["O", 0.0064, 0.1467, 0.8215], ["Si", 0.867, 0.6198, 0.6045], ["O", 0.042, 0.3463, 0.6479], ["Si", 0.9161, 0.0673, 0.3286], ["Si", 0.2823, 0.1857, 0.422], ["O", 0.4618, 0.5501, 0.4076], ["Zr", 0.959, 0.0179, 0.7681], ["Zr", 0.5406, 0.4038, 0.7481], ["Si", 0.4724, 0.0557, 0.5534], ["O", 0.468, 0.5753, 0.2389], ["O", 0.1963, 0.4732, 0.3837], ["O", 0.9562, 0.8903, 0.4688], ["Zr", 0.3727, 0.2927, 0.5148], ["O", 0.3588, 0.4001, 0.7346], ["O", 0.6968, 0.9795, 0.4867], ["O", 0.5909, 0.5778, 0.3149], ["O", 0.1988, 0.3026, 0.9019], ["O", 0.9753, 0.628, 0.5636], ["O", 0.429, 0.9283, 0.5208], ["O", 0.2132, 0.5212, 0.7108], ["O", 0.0848, 0.5707, 0.4939], ["O", 0.75, 0.2198, 0.8091], ["O", 0.4283, 0.3005, 0.4429], ["O", 0.6938, 0.3569, 0.7289], ["O", 0.9977, 0.6895, 0.7458], ["O", 0.6508, 0.7562, 0.6998], ["Si", 0.0127, 0.5122, 0.5437], ["Zr", 0.0992, 0.3238, 0.8493], ["Zr", 0.8762, 0.7302, 0.5105], ["O", 0.8236, 0.574, 0.4665], ["O", 0.827, 0.9346, 0.3617], ["Zr", 0.2547, 0.1804, 0.3221], ["O", 0.3075, 0.8821, 0.7022], ["O", 0.2007, 0.1943, 0.5543], ["O", 0.9624, 0.1802, 0.546], ["O", 0.3303, 0.6705, 0.4398], ["Zr", 0.4889, 0.8634, 0.4657], ["Zr", 0.1616, 0.3269, 0.5917], ["H", 0.4082, 0.531, 0.2131], ["H", 0.5901, 0.7866, 0.2591], ["H", 0.4358, 0.1034, 0.2016], ["H", 0.7046, 0.939, 0.2795], ["H", 0.9591, 0.4427, 0.8823], ["H", 0.2207, 0.2321, 0.9042], ["H", 0.8011, 0.2594, 0.8374], ["H", 0.5314, 0.4097, 0.8387]]}, "structure_after_r2scan": {"lattice_angstrom": [[11.424, 0.0, 0.0], [-5.712, 9.894, 0.0], [0.0, 0.0, 28.601]], "sites_fractional": [["W", 0.1258, 0.5618, 0.0512], ["Se", 0.7924, 0.2284, 0.9926], ["Se", 0.7917, 0.2284, 0.1096], ["W", 0.2919, 0.8946, 0.0507], ["Se", 0.9592, 0.5616, 0.9927], ["Se", 0.9587, 0.5618, 0.1094], ["W", 0.1255, 0.0615, 0.0512], ["Se", 0.7923, 0.7286, 0.9924], ["Se", 0.7921, 0.7284, 0.1093], ["W", 0.292, 0.395, 0.051], ["Se", 0.9591, 0.0622, 0.9928], ["Se", 0.9587, 0.0617, 0.1095], ["W", 0.459, 0.7285, 0.0508], ["Se", 0.1255, 0.3954, 0.9929], ["Se", 0.1257, 0.3952, 0.1096], ["W", 0.4597, 0.2283, 0.0512], ["Se", 0.1253, 0.8953, 0.9925], ["Se", 0.1257, 0.8948, 0.1093], ["W", 0.6258, 0.5618, 0.0508], ["Se", 0.2928, 0.228, 0.9933], ["Se", 0.2927, 0.2283, 0.1096], ["W", 0.7923, 0.895, 0.051], ["Se", 0.4583, 0.561, 0.9924], ["Se", 0.4592, 0.5619, 0.1091], ["W", 0.6258, 0.0616, 0.0509], ["Se", 0.292, 0.7279, 0.9924], ["Se", 0.2928, 0.7288, 0.1093], ["W", 0.7921, 0.3948, 0.051], ["Se", 0.4592, 0.0617, 0.9925], ["Se", 0.4583, 0.0602, 0.1089], ["W", 0.9588, 0.7286, 0.0509], ["Se", 0.6257, 0.3949, 0.9925], ["Se", 0.6262, 0.3959, 0.1093], ["W", 0.9588, 0.2288, 0.0512], ["Se", 0.6259, 0.8951, 0.9925], ["Se", 0.6256, 0.8949, 0.1093], ["Zr", 0.9237, 0.1732, 0.6746], ["Zr", 0.2702, 0.5768, 0.5027], ["Zr", 0.3625, 0.5937, 0.7604], ["Zr", 0.4213, 0.1059, 0.666], ["O", 0.9027, 0.4325, 0.3691], ["O", 0.9503, 0.3592, 0.4587], ["O", 0.1377, 0.0186, 0.7724], ["O", 0.5346, 0.2057, 0.2081], ["Zr", 0.8018, 0.9313, 0.4382], ["Si", 0.0795, 0.4902, 0.6882], ["Si", 0.7035, 0.7347, 0.7468], ["O", 0.9546, 0.1361, 0.4561], ["O", 0.4246, 0.2521, 0.7098], ["Zr", 0.127, 0.9012, 0.723], ["O", 0.0646, 0.108, 0.3087], ["O", 0.4299, 0.7173, 0.3492], ["O", 0.5549, 0.4246, 0.2507], ["Zr", 0.569, 0.6596, 0.5496], ["Zr", 0.7455, 0.2313, 0.7446], ["O", 0.7719, 0.6695, 0.573], ["O", 0.658, 0.866, 0.285], ["O", 0.8045, 0.5095, 0.634], ["O", 0.5432, 0.9049, 0.6681], ["Zr", 0.8231, 0.2079, 0.5046], ["O", 0.347, 0.1529, 0.382], ["O", 0.3129, 0.3934, 0.6396], ["O", 0.9617, 0.2326, 0.3603], ["O", 0.3629, 0.4906, 0.5518], ["O", 0.5988, 0.7596, 0.6092], ["O", 0.2245, 0.149, 0.4717], ["Zr", 0.8829, 0.5624, 0.7082], ["O", 0.8118, 0.8551, 0.7787], ["O", 0.0813, 0.2168, 0.7237], ["O", 0.5348, 0.3703, 0.8124], ["O", 0.9908, 0.9395, 0.5597], ["Zr", 0.6254, 0.5571, 0.4373], ["O", 0.6135, 0.8698, 0.4135], ["Zr", 0.5491, 0.1996, 0.4118], ["O", 0.3522, 0.3948, 0.3031], ["O", 0.4561, 0.0152, 0.4309], ["O", 0.6851, 0.3035, 0.2817], ["O", 0.8109, 0.9814, 0.6407], ["O", 0.6698, 0.4282, 0.4036], ["O", 0.6571, 0.1638, 0.5585], ["Si", 0.3584, 0.6236, 0.3939], ["O", 0.565, 0.5046, 0.5073], ["O", 0.2179, 0.3997, 0.4743], ["O", 0.0489, 0.602, 0.6673], ["O", 0.1472, 0.5214, 0.5669], ["Zr", 0.8475, 0.4527, 0.4322], ["O", 0.465, 0.7308, 0.5161], ["O", 0.9549, 0.768, 0.6432], ["Zr", 0.0519, 0.1005, 0.5126], ["O", 0.4422, 0.8008, 0.7532], ["O", 0.7415, 0.7367, 0.4044], ["O", 0.0755, 0.1699, 0.6336], ["O", 0.7787, 0.2245, 0.6629], ["O", 0.8811, 0.4007, 0.5502], ["Si", 0.4638, 0.9123, 0.7156], ["O", 0.829, 0.1041, 0.7361], ["O", 0.4036, 0.1848, 0.2869], ["O", 0.7011, 0.2694, 0.462], ["O", 0.977, 0.3739, 0.8802], ["O", 0.5622, 0.629, 0.7736], ["O", 0.5664, 0.2718, 0.632], ["O", 0.7176, 0.7652, 0.4961], ["Zr", 0.079, 0.3334, 0.4163], ["Zr", 0.2558, 0.2656, 0.6911], ["Zr", 0.7382, 0.3105, 0.6107], ["O", 0.9766, 0.9481, 0.7018], ["O", 0.2463, 0.5105, 0.8139], ["O", 0.7355, 0.6168, 0.7276], ["O", 0.4582, 0.2065, 0.534], ["Si", 0.4971, 0.5074, 0.2797], ["Zr", 0.8038, 0.2732, 0.3249], ["O", 0.9496, 0.4128, 0.7255], ["Si", 0.6533, 0.859, 0.6536], ["O", 0.656, 0.1683, 0.3658], ["O", 0.551, 0.0784, 0.7252], ["O", 0.2152, 0.0562, 0.6635], ["Zr", 0.6267, 0.7686, 0.3534], ["O", 0.8289, 0.1184, 0.2915], ["O", 0.2016, 0.2524, 0.3902], ["Zr", 0.0063, 0.9691, 0.6321], ["O", 0.4095, 0.0293, 0.6031], ["Si", 0.5453, 0.2782, 0.2583], ["O", 0.0198, 0.1719, 0.8225], ["Si", 0.878, 0.6497, 0.6054], ["O", 0.0528, 0.3746, 0.6484], ["Si", 0.9264, 0.0982, 0.3288], ["Si", 0.2947, 0.217, 0.4225], ["O", 0.4707, 0.5796, 0.4102], ["Zr", 0.9711, 0.0458, 0.7689], ["Zr", 0.5513, 0.431, 0.7491], ["Si", 0.4863, 0.0869, 0.5538], ["O", 0.4776, 0.6079, 0.2433], ["O", 0.2065, 0.5021, 0.3848], ["O", 0.9666, 0.9206, 0.4695], ["Zr", 0.3858, 0.3231, 0.5155], ["O", 0.3672, 0.4239, 0.7366], ["O", 0.7087, 0.0106, 0.4862], ["O", 0.6005, 0.6045, 0.3188], ["O", 0.2432, 0.3347, 0.8955], ["O", 0.9863, 0.6576, 0.5645], ["O", 0.4409, 0.9604, 0.5204], ["O", 0.226, 0.5502, 0.7104], ["O", 0.0963, 0.6008, 0.4947], ["O", 0.7673, 0.248, 0.8106], ["O", 0.4395, 0.3331, 0.4436], ["O", 0.7063, 0.3849, 0.7304], ["O", 0.0081, 0.7185, 0.7461], ["O", 0.6642, 0.7842, 0.6995], ["Si", 0.0244, 0.5424, 0.5447], ["Zr", 0.1204, 0.3489, 0.8508], ["Zr", 0.8885, 0.7608, 0.5112], ["O", 0.8356, 0.6058, 0.4668], ["O", 0.8371, 0.9666, 0.3625], ["Zr", 0.2651, 0.207, 0.3223], ["O", 0.3203, 0.911, 0.7029], ["O", 0.2129, 0.2253, 0.5547], ["O", 0.9726, 0.2088, 0.5463], ["O", 0.3396, 0.7009, 0.4403], ["Zr", 0.5001, 0.8932, 0.4659], ["Zr", 0.1752, 0.3582, 0.5927], ["H", 0.436, 0.5714, 0.2136], ["H", 0.5984, 0.8121, 0.2598], ["H", 0.4447, 0.1418, 0.198], ["H", 0.7132, 0.9662, 0.2791], ["H", 0.973, 0.4426, 0.8983], ["H", 0.2469, 0.2554, 0.9043], ["H", 0.8208, 0.2818, 0.8389], ["H", 0.5111, 0.386, 0.843]]}, "definitions": "The barrier for holes is the channel's valence edge less the insulator's, and that for electrons is the insulator's conduction edge less the channel's. By our own rule, the glass's valence edge passes over one filled level for every 20 anions, which in oxides usually puts it 0.2 to 0.7 eV under the highest, and with nitrogen can put it further. Its conduction edge passes over up to as many empty levels that are spread over fewer than ten atoms.", "run_times": ["r²SCAN and HSE06 on the channel in our DFT code, 2 runs (3 to 12 atoms): 24 to 45 s each on 16 vCPUs (AMD EPYC, Intel Xeon).", "melt, quench and vibrations of the glass with PET-MAD, 6 runs (102 atoms): 1,764 to 1,959 s each on 4 vCPUs (AMD EPYC).", "r²SCAN relaxation of the glass in our DFT code, 6 runs (102 atoms): 129 to 312 s each on 16 vCPUs (AMD EPYC, Intel Xeon).", "levels of the glass in our DFT code, once with HSE06 and twice with dielectric-dependent PBE0, 6 runs (102 atoms): 191 to 314 s each on 16 vCPUs (AMD EPYC, Intel Xeon).", "melt and quench of the film with PET-MAD, 16 runs (132 atoms): 923 to 4,598 s each on 4 vCPUs (AMD EPYC, Intel Xeon).", "relaxation of the sheet on the film with PET-MAD and D3, 16 runs (168 atoms): 529 to 908 s each on 4 vCPUs (AMD EPYC).", "r²SCAN+rVV10 relaxation of the stack in our DFT code, 16 runs (168 atoms): 75 to 250 s each on 16 vCPUs (AMD EPYC, Intel Xeon)."]}